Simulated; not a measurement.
{"formula": "Sc3Ru2Ir", "space_group": "P4/mmm", "property": "Mössbauer parameters", "of": {"nucleus": "193Ir"}, "method": {"name": "r²SCAN", "program": "dft", "known_error": "These runs use's own PAW data, which differ from the ground state's."}, "notes": ["Spin–orbit coupling is left out, which can move the gradients at and beside Ir. In our tests it moved some heavy elements' by next to nothing, and Bi's in Bi₂Se₃ by over half."], "structure": {"cell": {"a": 3.196, "c": 9.598}, "sites": [["Sc", "1a", 0, 0, 0], ["Sc", "2g", 0, 0, 0.3301], ["Ru", "2h", 0.5, 0.5, 0.1664], ["Ir", "1d", 0.5, 0.5, 0.5]], "relaxed_in": "r²SCAN", "starting_structure": "a calculated one from the Open Quantum Materials Database"}, "values": {"sites": {"Ir": {"isomer_shift_mm_per_s": 1.14, "quadrupole_splitting_mm_per_s": -0.49, "Vzz_1e21_V_per_m2": -3.15, "asymmetry": 0, "Vzz_axis": "along c"}}}, "ground_state": {"method": "r²SCAN", "program": "dft", "energy_above_hull_meV_per_atom": 14, "magnetic_order": "none"}, "notes_on_the_results": {"notes": ["The parameters are for atoms at rest. Velocities are for the γ ray of 73 keV. The splitting has the sign of eQVzz, for the ground level's tabulated quadrupole moment Q of +751 mb (Stone, IAEA, INDC(NDS)-0833, 2021).", "By Löwdin's projections in the DFT code, Ir's d orbitals hold 8.13 electrons, and dxy + dx²−y² − (dxz + dyz)/2 − dz² is −0.03, with z along the axis of Vzz. These counts move charge from anions to cations, so they compare only between sites with like neighbours, and to about 0.03 electron. A positive imbalance makes Vzz more positive, but uneven p orbitals, which aren't counted, often outweigh it.", "The isomer shift is against Ir metal, from the density at the nucleus by a straight line that is fitted to the measured shifts of 7 sites. So few sites make the known error itself unsure, and five of them are complex ions, which we calculated in salts of our own choice.", "The remaining notes are on the crystal's structure and ground state.", "The crystal lies 14 meV per atom above another structure of this formula, one built by analogy with a form of Sc₃Co₂Ir, in space group P-3m1."]}, "run_times": {"this_property": ["r²SCAN single point with electric field gradients (6 atoms, 3,888 k-points): 81 s on 4 vCPUs (Intel Xeon).", "r²SCAN single point with electric field gradients on a coarser k-mesh as a check (6 atoms, 1,960 k-points): 33 s on 4 vCPUs (Intel Xeon).", "r²SCAN single point (6 atoms, 968 k-points): 13 s on 4 vCPUs (AMD EPYC).", "Together these used 8.5 vCPU-minutes."]}}